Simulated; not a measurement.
{"formula": "Pb2O3", "space_group": "P2_1/c", "property": "lattice thermal conductivity", "of": {"temperature_K": 300}, "method": {"name": "the phonons' Boltzmann equation with three-phonon, four-phonon and isotope scattering, and wave-like tunnelling between branches, on forces from r²SCAN", "program": "The DFT code, phono3py 4.13 and FourPhonon 1.3, with our own scripts for the force constants", "known_error": "In our test of r²SCAN near 300 K on 44 crystals that are bonded in three dimensions, it lay typically 13% above single crystals' measured values and 50% above polycrystals', and one in ten was off by a factor of 2."}, "notes": ["The conductivity is a mean over directions, for the perfect lattice as it is at 0 K, whether or not that survives to this temperature.", "The force constants were fitted to the forces in 70 randomly displaced supercells, with Born charges found by perturbation theory with r²SCAN.", "The strongest bonds set the cubic forces' share, which says little of a loosely held atom.", "The carriers' medians are weighted by the heat that each mode carries, and that of the free path needn't be the product of the other two. These medians follow whichever modes still carry the heat, so more scattering can raise them.", "Branches are counted from the lowest at each wavevector.", "The phonons' mesh has 315 wavevectors, and a listed mode's share of the heat is that of all its equivalent wavevectors together. The modes nearest Γ also stand for the longer waves that the mesh misses, so their shares, and those of the lowest frequencies, depend on the mesh.", "Tunnelling between branches is in the conductivity, and is left out of the shares of the heat and of the medians.", "The grains' walls are taken to scatter every phonon. The values by axis within one grain have the bulk crystal's tunnelling.", "An element's sites are numbered in the order in which the structure lists them.", "Wavevectors q are in the reciprocal axes of the conventional cell.", "The vibrations are calculated without spin–orbit coupling, which can shift them with such heavy atoms.", "The remaining notes are on the crystal's structure and ground state.", "The gap in r²SCAN is typically 20 to 30% too narrow, by our tests."], "caution": "The crystal's structure or ground state is in some doubt; see the notes after the results.", "values": {"conductivity_W_per_m_K": 2.0, "conductivity_by_axis_W_per_m_K": {"a": 1.8, "b": 2.2, "c": 2.1}, "principal_conductivities_W_per_m_K": [1.8, 2.1, 2.2], "isotopically_pure_conductivity_W_per_m_K": 2.0, "conductivity_in_100_nm_grains_W_per_m_K": 1.6, "conductivity_by_axis_within_one_100_nm_grain_W_per_m_K": {"a": 1.4, "b": 1.7, "c": 1.7}, "frequency_below_which_heat_is_carried_in_100_nm_grains_cm-1": {"50%": 43, "90%": 286}, "percent_of_heat_by_the_lowest_three_branches_in_100_nm_grains": 53, "lattice_thermal_diffusivity_mm2_per_s": 0.87, "isochoric_heat_capacity_MJ_per_m3_K": 2.28, "heat_carriers": {"median_free_path_nm": 18, "median_speed_km_per_s": 1.6, "median_lifetime_ps": 11, "percent_of_heat_capacity_that_carries_half_the_heat": 0.92}, "frequency_below_which_heat_is_carried_cm-1": {"50%": 34, "90%": 181}, "percent_of_heat_by_frequency_cm-1": {"0 to 50": 66, "50 to 100": 19, "100 to 150": 4, "150 to 200": 2, "200 to 250": 1, "250 to 300": 1, "300 to 350": 2, "350 to 400": 2, "over 400": 4}, "percent_of_heat_by_branch": {"1": 23, "2": 24, "3": 16, "4": 3, "5": 2, "6": 1, "7 to 60": 32}, "modes_that_carry_the_most_heat": [{"branch": 3, "at": "q = (0, 1/9, 0)", "equivalent_wavevectors": 2, "frequency_cm-1": 25, "speed_km_per_s": 3.7, "lifetime_ps": 35, "percent_of_heat": 3.9}, {"branch": 3, "at": "q = (1/7, 0, 0)", "equivalent_wavevectors": 2, "frequency_cm-1": 24, "speed_km_per_s": 3.4, "lifetime_ps": 35, "percent_of_heat": 3.4}, {"branch": 2, "at": "q = (1/7, 1/9, 0)", "equivalent_wavevectors": 4, "frequency_cm-1": 20, "speed_km_per_s": 2.2, "lifetime_ps": 36, "percent_of_heat": 2.5}, {"branch": 3, "at": "q = (1/7, 1/9, 0)", "equivalent_wavevectors": 4, "frequency_cm-1": 33, "speed_km_per_s": 3.1, "lifetime_ps": 16, "percent_of_heat": 2.3}, {"branch": 2, "at": "q = (0, 0, 1/5)", "equivalent_wavevectors": 2, "frequency_cm-1": 20, "speed_km_per_s": 2.1, "lifetime_ps": 44, "percent_of_heat": 2.1}, {"branch": 1, "at": "q = (1/7, 0, −1/5)", "equivalent_wavevectors": 2, "frequency_cm-1": 16, "speed_km_per_s": 1.9, "lifetime_ps": 52, "percent_of_heat": 2.0}, {"branch": 2, "at": "q = (1/7, 0, −1/5)", "equivalent_wavevectors": 2, "frequency_cm-1": 18, "speed_km_per_s": 2.0, "lifetime_ps": 39, "percent_of_heat": 1.7}, {"branch": 2, "at": "q = (0, 1/9, 0)", "equivalent_wavevectors": 2, "frequency_cm-1": 14, "speed_km_per_s": 2.1, "lifetime_ps": 48, "percent_of_heat": 1.7}], "heat_capacity_weighted_anharmonic_linewidth_percent_of_frequency": 3.6, "cubic_forces_at_classical_thermal_displacements_percent_of_harmonic": 18, "four_phonon_percent_of_heat_carrying_phonons_scattering": 9, "tunnelling_percent_of_conductivity": 19}, "structure": {"cell": {"a": 7.601, "b": 5.673, "c": 7.879, "beta": 113.02}, "sites": [["Pb", "4e", 0.0871, 0.2457, 0.1165], ["Pb", "4e", 0.3876, 0.7423, 0.8499], ["O", "4e", 0.0629, 0.0697, 0.3584], ["O", "4e", 0.1907, 0.5899, 0.551], ["O", "4e", 0.3677, 0.1272, 0.7621]], "relaxed_in": "r²SCAN", "starting_structure": "a calculated one from the Materials Project"}, "ground_state": {"method": "r²SCAN", "program": "dft", "energy_above_hull_meV_per_atom": 9, "magnetic_order": "none"}, "notes_on_the_results": {"notes": ["The direction of the lowest principal value lies 3° from the normal to b and c.", "The conductivity would be 8% higher without four-phonon scattering, and unchanged in the relaxation-time approximation.", "Our own correction for the longest sound waves, which phono3py's mesh samples poorly, gives 12% of the conductivity.", "Tunnelling isn't calculated again for the mean values without four-phonon scattering, with one isotope of each element and in grains, but is held at 0.38 W/(m K).", "By the fitted force constants, the lowest optical mode at Γ is 41 cm⁻¹, moving the atoms mostly along a, with 97% of its kinetic energy on Pb (80% on Pb2 and 16% on Pb1); and the lowest mode of the waves that double the cell, at q = (1/2, 0, 0), is 29 cm⁻¹, with 76% of its kinetic energy on Pb (55% on Pb1 and 22% on Pb2) and 24% on O (12% on O1). Under 40 cm⁻¹ the fit can be off by tens of cm⁻¹, and can hide a weak instability.", "A separate calculation of its harmonic spectrum, by frozen waves, found no imaginary mode at its own wavevectors.", "The remaining notes are on the crystal's structure and ground state.", "Learned potentials relaxed some other structures of this formula and put them higher, and DFT didn't calculate them, so one may still be lower."]}, "run_times": {"this_property": ["Drawing of randomly displaced supercells: 2 s on 4 vCPUs (AMD EPYC).", "r²SCAN single point, 74 runs: from 9 s (80 atoms, 4 k-points) to 53 s (100 atoms, 12 k-points) on 16 vCPUs, summing to 27 min.", "r²SCAN DFPT permittivity and Born charges with their ground state (20 atoms, 60 k-points, further k-points of its own for the field's response): 32 s on 16 vCPUs (AMD EPYC).", "phono3py and FourPhonon, phonon Boltzmann transport with three-phonon scattering and randomly sampled four-phonon processes, after a fit of force constants to given forces (20 atoms, 315 three-phonon q-points): 6.7 min on 16 vCPUs (AMD EPYC).", "Together these used 9.1 vCPU-hours."]}}